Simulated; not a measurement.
{"formula": "Rb5Np2Cl12", "space_group": "P-1", "property": "plasma frequency and Fermi velocity", "method": {"name": "r²SCAN+U (U = 1 eV on Np)", "program": "The DFT code and BoltzTraP2 26.3.1", "known_error": "In our tests on 28 metals, its plasma frequencies missed the measured ones by 13% in the median and were mostly too high, most of all in the magnets Fe and FeSn, at 1.7 and 2.6 times the measured."}, "notes": ["BoltzTraP2 interpolated the bands from 527 irreducible k-points. The sums over the Fermi surface are at 300 K, without spin–orbit coupling. The plasma frequency is Drude's, unscreened. All electrons are taken to have one mean free path λ, which isn't calculated. Correlations that make electrons heavier are left out.", "In reality an actinide's 5f bands are much changed by spin–orbit coupling and by correlation, which are left out, so these figures are only a rough guide wherever those bands reach the Fermi level.", "These figures depend on the U, and this method can leave a real Mott insulator metallic.", "These are the figures of the magnetic order that is given, and can change much with that order.", "The remaining notes are on the crystal's structure and ground state.", "The ground state's moments on neptunium are the spins alone, without the orbital moments that spin–orbit coupling brings. The real moments on neptunium, and their order, may be quite different, or they may vanish.", "An order of f orbitals can distort a crystal far more here than it really does.", "r²SCAN+U can choose the wrong magnetic order, or give one to a crystal that really has none."], "caution": "Some of these results are doubtful; see the notes after them.", "structure": {"cell": {"a": 8.151, "b": 8.843, "c": 9.996, "alpha": 63.9, "beta": 86.47, "gamma": 74.85}, "sites": [["Rb", "1a", 0, 0, 0], ["Rb", "2i", 0.0214, 0.7182, 0.5653], ["Rb", "2i", 0.4959, 0.502, 0.7531], ["Np", "2i", 0.4924, 0.007, 0.2439], ["Cl", "2i", 0.2508, 0.3006, 0.1937], ["Cl", "2i", 0.2562, 0.8229, 0.2817], ["Cl", "2i", 0.3051, 0.3313, 0.5687], ["Cl", "2i", 0.3162, 0.7682, 0.9111], ["Cl", "2i", 0.3301, 0.9339, 0.5466], ["Cl", "2i", 0.3356, 0.1576, 0.9348]], "relaxed_in": "r²SCAN+U (U = 1 eV on Np)", "starting_structure": "a calculated one from the Alexandria database"}, "values": {"plasma_frequency_eV": 0.13, "rms_fermi_velocity_1e5_m_per_s": 0.21, "resistivity_times_mean_free_path_1e-16_ohm_m2": 709, "lowest_plasma_frequency_eV": 0.03, "highest_plasma_frequency_eV": 0.19, "resistivity_times_mean_free_path_along_best_axis_1e-16_ohm_m2": 353, "resistivity_times_mean_free_path_along_worst_axis_1e-16_ohm_m2": null, "spin_polarisation_of_current_percent": 100}, "ground_state": {"method": "r²SCAN+U", "program": "dft", "energy_above_hull_meV_per_atom": 66, "magnetic_order": "ferromagnetic", "kind_of_order_is_decided_in_this_method": false}, "notes_on_the_results": {"notes": ["The plasma frequency is 0.19 eV at 20° from c, 0.11 at 18° from [01−1] and 0.03 normal to the bc plane, with a root mean square of 0.13.", "The resistivity times λ is 353 × 10⁻¹⁶ Ω m² at 8° from [011], 764 at 15° from [01−1] and 10000 normal to the bc plane, with a harmonic mean of 709. A product of over 999 isn't given as a value, since it is only rough, and the k-mesh's noise can make it far too low.", "The mean plasma frequency is 0.13 eV for the majority spin and 0.00 eV for the minority spin, which add in squares. In these sums the two spins have 0.44 and 0.00 states per eV and atom. With one relaxation time, the current's spin polarisation is 100%, in favour of the majority spin.", "A plasma frequency under 0.2 eV may be mostly the k-mesh's noise.", "The remaining notes are on the crystal's structure and ground state.", "The crystal's relaxation moved far from the starting structure.", "The crystal's relaxation began in space group C2/m with 19 atoms in the primitive cell, and didn't keep that symmetry.", "The magnetic order is undecided, since the lowest states are too close to rank with confidence.", "The crystal comes out as a metal with its U, which suits insulators: a U favours moments, and an order of charges or orbitals that would open a gap can be missed."]}, "run_times": {"this_property": ["r²SCAN+U single point with band energies, 6 runs (19 atoms, 180 k-points, spin-polarised): from 2.3 min (bands at 170 k-points) to 6.9 min (bands at 320 k-points) on 16 vCPUs, summing to 21 min.", "BoltzTraP2, band interpolation and Boltzmann transport, 3 runs (19 atoms, 2 bands): from 1 s (62 irreducible k-points) to 2 s (527 irreducible k-points) on 4 vCPUs (AMD EPYC), summing to 5 s.", "Together these used 5.6 vCPU-hours."]}}